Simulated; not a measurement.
{"property": "migration barrier of a dopant or an impurity", "host": "BeO", "host_structure": "wurtzite", "guest": "C", "defect": "interstitial C", "charge": -2, "unpaired_electrons": 0, "choice_of_charge": "A rough first look in r²SCAN tried the charges +4, +2, 0 and −2. This one was taken as the lowest of those over part of the gap. It needn't be the stable one at a given Fermi level.", "definition": "The highest point of the lowest path that was found on which the guest can travel without end in at least one direction, counted from the defect's lowest form (a form is a relaxed local minimum), at a fixed charge and spin. As for diffusion in equilibrium, the path needn't pass through that form, though a guest that starts there has to get out of it first. The guest may take a host atom's site while that atom stays beside it (within 3.3 Å for the lowest form, unless the path has a lower one, and about 4.6 Å on the way, or 0.3 Å more in the larger cell). It leaves out the energy to form the defect, and any trapping at others.", "method": "Plane-wave PAW DFT in our DFT code, on the host's r²SCAN lattice, with the supercell fixed and all atoms free. Forms were relaxed from many starts and joined by climbing-image elastic bands, in r²SCAN at 420 eV, in 144 sites with one mean-value k-point. The search then went on from its low forms and hops in 432 sites with the Γ point. In all it took 165 relaxations and 139 bands in r²SCAN. r²SCAN's barrier is from single points on the deciding structures, at 520 eV with one mean-value k-point. HSE06's adds to each of those the change from r²SCAN to HSE06 in the 144-site cell, where both relaxed the forms and the bands. HSE06 had no search of its own. The barrier has no spin polarisation. Single points at 420 eV, with the searches' k-points, then tested the lowest form and the highest saddle against r²SCAN's triplet and, if that lay under 2.5 eV above, against a start with opposite spins. Warnings about magnetism can come from those. A charged cell has a uniform background, and no correction, which would nearly cancel in a barrier. There is no zero-point, thermal, spin–orbit or added dispersion term.", "known_errors": "Against measured barriers of interstitials, r²SCAN missed 13 in covalent semiconductors, mostly silicon, by 0.11 eV on average (at worst 0.75 too low); 5 of H, Li and He in TiO₂, SnO₂ and In₂O₃ by 0.42 eV on average (at worst 1.15 too low); and 10 loosely measured ones, most in nitrides, by 0.43 eV on average (at worst 1.15 too low). HSE06 did about as well. None was of a halogen or in HfO₂, ZrO₂ or Al₂O₃, and a measured barrier can include trapping or be along a harder direction. The search can miss a lower form or path. A second one, with other random starts and twice the effort, moved 3 of 97 barriers by over 0.1 eV. VASP, on the same structures, came within 0.02 eV of 18 r²SCAN barriers of closed-shell defects in hosts with a gap, on average, and 0.11 at worst.", "migration_barrier_eV": {"r2SCAN": 1.59, "HSE06": 1.64}, "r2SCAN_barrier_is_for_travel": "in all three dimensions", "directions": {"about": "These are r²SCAN's as relaxed, and those by extent count from form A. Directions and planes are in the conventional cell, and stand for their equivalents, which together may span more dimensions than one path does. All but the lowest had a lighter search, and so are upper bounds.", "r2SCAN_barriers_by_extent_of_travel_eV": {"in all three dimensions": 1.59}}, "path": {"about": "Structures and energies here are r²SCAN's as relaxed, before the final single points, and energies count from form A. A letter stands for all of a form's copies by symmetry, and a hop may be taken either way. Up to five of the lowest forms are listed, with those on the path. Other atoms than those named may lie well off their sites.", "forms": {"A": {"r2SCAN_energy_eV": 0.0, "is": "C on a site of O, with a displaced O atom 1.5 Å from it. Nearest to the guest are 1 O at 1.48 Å and 5 Be at 1.66 to 1.91 Å."}, "B": {"r2SCAN_energy_eV": 0.14, "is": "C 0.5 Å from a site of O, with a displaced O atom 1.4 Å from it. Nearest to the guest are 1 O at 1.41 Å and 4 Be at 1.62 to 1.76 Å."}, "C": {"r2SCAN_energy_eV": 0.22, "is": "C on a site of O, with a displaced O atom 1.5 Å from it. Nearest to the guest are 1 O at 1.49 Å and 4 Be at 1.65 to 1.76 Å."}, "D": {"r2SCAN_energy_eV": 0.4, "is": "C 0.6 Å from a site of O, with a displaced O atom 1.4 Å from it. Nearest to the guest are 1 O at 1.43 Å, 3 Be at 1.64 to 1.69 Å and 2 Be at 1.91 to 1.95 Å."}, "E": {"r2SCAN_energy_eV": 0.63, "is": "C 0.6 Å from a site of O, with a displaced O atom 1.4 Å from it. Nearest to the guest are 1 O at 1.43 Å and 4 Be at 1.64 to 1.87 Å."}, "F": {"r2SCAN_energy_eV": 0.74, "is": "C 0.4 Å from a site of O, with a displaced O atom 1.5 Å from it. Nearest to the guest are 1 O at 1.48 Å and 3 Be at 1.61 to 1.66 Å."}, "G": {"r2SCAN_energy_eV": 0.97, "is": "C 0.6 Å from a site of O, with a displaced O atom 1.5 Å from it. Nearest to the guest are 1 O at 1.49 Å and 4 Be at 1.62 to 1.93 Å."}}, "hops": [{"hop": 1, "between": ["B", "A"], "largest_moves": "O by 1.3 Å", "r2SCAN_energies_along_it_eV": [0.14, 0.26, 0.39, 0.25, 0.25, 0.0]}, {"hop": 2, "between": ["D", "B"], "largest_moves": "Be by 0.8 Å", "r2SCAN_energies_along_it_eV": [0.4, 0.43, 0.38, 0.21, 0.14]}, {"hop": 3, "between": ["D", "G"], "largest_moves": "C by 1.7 Å", "r2SCAN_energies_along_it_eV": [0.4, 0.63, 1.1, 1.59, 1.37, 1.2, 1.19, 0.97], "is_the_highest": true}, {"hop": 4, "between": ["F", "G"], "largest_moves": "Be by 0.8 Å", "r2SCAN_energies_along_it_eV": [0.74, 0.86, 1.01, 0.98, 0.97]}, {"hop": 5, "between": ["F", "F"], "largest_moves": "O by 1.1 Å", "r2SCAN_energies_along_it_eV": [0.74, 0.78, 0.82, 0.78, 0.74]}], "a_sequence_of_hops_that_repeats": [1, 2, 3, 4, 5, 4, 3, 2, 1], "at_the_highest_saddle": "Nearest to the guest are 5 Be at 1.58 to 1.96 Å and 2 O at 1.82 to 1.91 Å.", "in_HSE06": "Its value is from another path than this one, which comes close in r²SCAN."}, "r2SCAN_as_relaxed_by_sites_in_the_supercell_eV": {"144": 1.67, "432": 1.58, "144, for the larger cell's form and saddle": 1.67}, "structures": {"about": "The cells are the host's r²SCAN ones. The atoms are those within 4.5 Å of the guest, in Å from it, as r²SCAN relaxed them. The saddle needn't lie beside the lowest form.", "space_group": "P6_3mc (186)", "conventional_cell_ang": [[2.69, 0.0, 0.0], [-1.345, 2.33, 0.0], [0.0, 0.0, 4.37]], "supercell_ang": [[0.0, 13.979, 0.0], [-12.106, 6.99, 0.0], [0.0, 0.0, 17.479]], "lowest_form": ["C 0.00 0.00 0.00", "O -0.90 -0.51 -1.06", "Be 1.32 -0.94 0.34", "Be -0.16 1.61 0.35", "Be 0.22 0.13 -1.73", "Be -0.19 -0.11 1.74", "Be -1.64 -0.95 0.23", "O 1.27 -0.92 2.02", "O -0.16 1.56 2.02", "O 1.24 2.35 -0.20", "O 2.66 -0.10 -0.20", "O -1.60 -0.92 1.97", "O -1.55 2.28 -0.22", "O 1.20 -2.48 -0.22", "O 1.28 -0.87 -2.42", "O -0.11 1.54 -2.42", "Be 2.52 1.45 0.33", "O -1.60 -2.56 -0.19", "O -3.02 -0.10 -0.18", "Be 1.21 2.30 -1.84", "Be 2.60 -0.10 -1.84", "Be -2.87 1.43 0.32", "Be -0.20 -3.20 0.32", "Be -1.51 2.20 -1.85", "Be 1.15 -2.41 -1.85", "Be -2.87 -0.17 -1.89", "Be -1.58 -2.41 -1.89", "O 2.52 1.45 1.99", "O -2.00 -1.16 -2.72", "Be 1.17 2.24 2.54", "Be 2.52 -0.10 2.54", "Be -1.51 2.23 2.53", "Be 1.17 -2.42 2.53", "O -2.86 1.45 1.99", "O -0.17 -3.21 1.99", "O 2.54 1.46 -2.39", "Be -2.86 -0.11 2.51", "Be -1.53 -2.42 2.51", "O -2.86 1.43 -2.41", "O -0.19 -3.19 -2.41", "Be 1.19 3.84 0.35", "Be 3.92 -0.89 0.35", "Be -1.53 3.80 0.33", "Be 2.52 -3.23 0.33", "Be -0.18 1.44 -4.04", "Be 1.16 -0.88 -4.04", "O -0.18 -0.10 4.30", "Be -2.91 -3.26 0.34", "Be -4.28 -0.89 0.34", "O 1.18 3.82 2.00", "O 3.90 -0.89 2.00", "O 3.88 2.24 -0.20"], "highest_saddle": ["C 0.00 0.00 0.00", "Be -0.23 -1.23 -0.97", "Be -0.14 0.77 1.51", "Be -1.32 1.08 -0.35", "O -0.16 -0.97 1.53", "Be 1.75 -0.53 -0.32", "O -0.16 1.28 -1.41", "Be 1.10 1.55 -0.47", "O 1.28 1.68 1.28", "O 1.21 -1.83 -1.20", "O -1.59 1.58 1.24", "O -1.63 -1.81 -1.18", "Be 1.19 -1.65 1.79", "O 2.46 0.76 -1.06", "O 2.44 -0.80 1.18", "Be -1.53 -1.64 1.74", "Be -0.17 0.84 -2.84", "Be -2.84 -0.88 -0.51", "O -2.81 0.66 -1.05", "Be 2.51 0.77 1.72", "O -2.85 -0.85 1.15", "O -0.18 -0.84 -3.21", "Be -2.85 0.74 1.70", "Be 1.23 -1.67 -2.78", "O -0.16 0.76 3.40", "Be 1.22 -3.25 -0.52", "O 1.22 3.18 -1.02", "O 1.19 -3.20 1.14", "Be -1.57 -1.67 -2.79", "Be -1.55 -3.27 -0.52", "O -1.53 -3.20 1.13", "Be 2.50 0.71 -2.69", "O -1.54 3.25 -1.07", "Be 1.20 3.15 1.73", "Be -1.53 3.09 1.68", "O 1.24 1.52 -3.34", "Be -0.19 3.86 -0.52", "Be -0.17 -0.81 3.81", "Be -2.83 0.72 -2.70", "O -1.57 1.52 -3.34", "O 1.22 -1.65 3.43", "O -0.17 3.88 1.16", "O -1.57 -1.64 3.40", "Be 3.82 1.47 -0.51", "O -0.18 -4.00 -1.06", "Be 1.18 3.05 -2.66", "O 2.53 -0.84 -3.26", "O 2.53 0.73 3.37", "Be -0.17 -3.94 1.67", "Be 1.17 1.52 3.86", "Be -1.51 3.06 -2.64", "O 3.87 1.50 1.15", "Be -1.50 1.51 3.85", "Be -4.14 1.48 -0.51", "O -2.88 -0.85 -3.27", "Be 3.82 -1.58 1.62", "O 3.97 -1.69 -1.10", "O -2.87 0.71 3.35"]}, "warnings_in_any_run_including_those_set_aside": {"cutoff_below_recommended": "The cutoff of 420 eV is below the recommended 500 eV.", "neb_end_point": "The first end point is at least 0.138 eV higher than another geometry on the same side of the energy maximum, so the barrier from this end point is underestimated.", "barrier_in_doubt": "The path is highest at an end point, so it has no barrier, to the accuracy of force_tolerance."}, "run_times": ["a first look at one charge, with several r²SCAN relaxations side by side, in our DFT code (145 atoms): 302 s on 16 vCPUs (AMD EPYC).", "a stretch of the search, which is many r²SCAN relaxations and elastic bands, in our DFT code, 3 runs (145 to 433 atoms): 6,089 to 6,474 s each on 16 vCPUs (AMD EPYC).", "r²SCAN single point, in our DFT code, 2 runs (145 atoms): 16 to 30 s each on 16 vCPUs (AMD EPYC).", "r²SCAN single point, at the higher cutoff and on the finer mesh, in our DFT code, 6 runs (433 atoms): 68 to 87 s each on 16 vCPUs (AMD EPYC).", "relaxations in r²SCAN and then in HSE06, in our DFT code, 2 runs (145 atoms): 80 to 85 s each on 16 vCPUs (AMD EPYC).", "elastic bands in r²SCAN and then in HSE06, with their ends' relaxations, in our DFT code, 4 runs (145 atoms): 326 to 462 s each on 16 vCPUs (AMD EPYC).", "HSE06 single point, in our DFT code (145 atoms): 50 s on 16 vCPUs (AMD EPYC).", "r²SCAN single points that test a closed shell against spin-polarised states, in our DFT code, 3 runs (145 to 433 atoms): 46 to 199 s each on 16 vCPUs (AMD EPYC)."]}